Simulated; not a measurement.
{"formula": "MgMn2F6", "space_group": "P4_2/mnm", "property": "relaxed structure and formation energy", "method": {"name": "r²SCAN+U (U = 1.7 eV on Mn)", "program": "dft", "known_error": "On oxides and halides with a U in our tests, it missed measured formation enthalpies by 0.03 eV per atom and volumes by 1% on average. Its competing phases and elements may have used any of our builds. Put on one zero, their energies agreed within 0.13 meV per atom in nine of ten, but about one magnetic run in fifty ended in another state."}, "notes": ["A learned potential took the relaxation's first steps, and DFT finished it. No distortion of lower symmetry was looked for, except any that an order of spins or orbitals brings, so the crystal may be unstable against one.", "The hull is built from a list of measured and predicted phases of these elements, in the same method. Most of those were relaxed by a learned potential and then loosely by DFT, which in a few left the potential's cell as it was.", "The energies of the metals with a U, and of O₂, F₂ and Cl₂, each have a shift that is fitted to measured formation enthalpies.", "In our tests on fluorides of Cr and Co, the method favoured the metal's higher valence by about 0.2 eV per metal atom, which bears on the energy above the hull.", "A label such as F1 counts that element's sites, in the structure's order.", "The formation energy is relative to hcp Mg, Mn's fitted energy and F₂'s fitted energy.", "Our list of phases has no other structure of this formula, so none was compared.", "In our tests on five chlorides and bromides, the gap in r²SCAN with a U was up to 1.5 eV too narrow. We have tested no fluoride, whose gap may be several eV too narrow.", "r²SCAN+U can choose the wrong magnetic order, or give one to a crystal that really has none."], "structure": {"cell": {"a": 4.803, "c": 9.665}, "sites": [["Mg", "2a", 0, 0, 0], ["Mn", "4e", 0, 0, 0.3338], ["F", "4f", 0.2934, 0.2934, 0], ["F", "8j", 0.3091, 0.3091, 0.3423]], "relaxed_in": "r²SCAN+U (U = 1.7 eV on Mn)", "before_relaxation": {"source": "a guess, made by putting other elements into another crystal's structure, and relaxing or resizing it with learned potentials", "space_group": "P4_2/mnm", "cell": {"a": 4.795, "c": 9.618}, "sites": [["Mg", "2a", 0, 0, 0], ["Mn", "4e", 0, 0, 0.3337], ["F", "4f", 0.2933, 0.2933, 0], ["F", "8j", 0.3085, 0.3085, 0.3423]]}}, "values": {"formation_energy_eV_per_atom": -3.246, "energy_above_hull_meV_per_atom": 6, "band_gap_eV": 4.06, "gap_is_direct": false, "least_direct_gap_eV": 4.25, "density_g_per_cm3": 3.7, "volume_Å3_per_atom": 12.38, "magnetic_order": "antiferromagnetic", "kind_of_order_is_decided_in_this_method": true, "net_moment_μB_per_formula_unit": 0.0, "dimensions_of_bonding": 3, "is_polar": false, "nearest_neighbours_Å": {"Mg–F": 1.99, "Mn–F": 2.1}, "neighbours": {"Mg": "6 F (2 at 1.99 and 4 at 2.00 Å) [MgF₆ octahedron, angles 81 to 99°]", "Mn": "6 F (2 at 2.10, 2 at 2.13 and 2 at 2.14 Å) [MnF₆ octahedron, angles 75 to 102°]", "F1": "1 Mg at 1.99 Å and 2 Mn at 2.13 Å", "F2": "1 Mg at 2.00 Å and 2 Mn at 2.10 and 2.14 Å"}, "shortest_distances_of_other_pairs_Å": {"Mn–Mn": 3.21, "Mg–Mn": 3.23}, "lowest_mixture_of_other_formulas": [{"formula": "MnF2", "space_group": "P4_2/mnm", "share_of_atoms": 0.667, "formation_energy_eV_per_atom": -2.953, "structure_is_from": "the Materials Project"}, {"formula": "MgF2", "space_group": "P4_2/mnm", "share_of_atoms": 0.333, "formation_energy_eV_per_atom": -3.849, "structure_is_from": "the Materials Project"}], "energy_above_that_mixture_meV_per_atom": 6}, "notes_on_the_results": {"notes": ["Through its 6 F, Mg shares edges with 2 Mn, and corners with 8 Mn. Through its 6 F, Mn shares edges with 1 Mg and 1 Mn, and corners with 4 Mg and 4 Mn (Mn–F–Mn 125°).", "The relaxed crystal is itself among the listed phases, one built by analogy with a form of ZnMn₂F₆.", "Occupations of the d shells' natural orbitals, out of 1 for each spin, with U = 1.7 eV on Mn: Mn, majority 1.00 × 4, 0.99 and minority 0.07 × 2, 0.02 × 3.", "The band gap is indirect, from X to Γ. The least direct gap lies at Γ."]}, "run_times": {"relaxation_and_ground_state": ["The learned potential PET-OMat, first guess at the structure, which DFT may not use (18 atoms): 13 s on 4 vCPUs (Intel Xeon).", "r²SCAN+U single point, 11 runs (spin-polarised): from 12 s (18 atoms, 75 k-points, light settings) to 32 s (36 atoms, 32 k-points, light settings) on 4 vCPUs (AMD EPYC), summing to 3.8 min.", "r²SCAN+U single point, 7 runs (spin-polarised): from 9 s (36 atoms, 32 k-points, light settings) to 18 s (18 atoms, 192 k-points) on 16 vCPUs (AMD EPYC), summing to 91 s.", "r²SCAN+U relaxation (18 atoms, 75 k-points, spin-polarised, 5 steps): 9 s on 16 vCPUs (AMD EPYC).", "r²SCAN+U single point with band energies, 2 runs (18 atoms, 192 k-points, spin-polarised): 11 s (bands at 30 k-points) and 20 s (bands at 66 k-points) on 16 vCPUs (AMD EPYC).", "Together these used 51 vCPU-minutes."]}}